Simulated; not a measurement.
{"series": "Loss of CO from MCp(C2H4)(CO) as a neutral molecule, in the gas", "what_changes": "the central atom, M", "about": "These values are gathered from the members' own records, and the series may have further members that aren't given here. A pair of members is compared in the methods that have both. The methods disagree on it if two put it in opposite orders, each by more than any stated margin, and it's otherwise too close to tell if one is within that margin. Signs are counted likewise. A percentage is null where the mean size is within the margin. Agreement between methods doesn't show that they're right.", "quantities": [{"quantity": "the reaction's enthalpy at 298 K, in kJ/mol", "methods_and_checks": ["Single points, in Gaussian bases, on PBE0-D3(BJ) structures, with shared vibrational and spin–orbit terms. CCSD(T) is in a triple-zeta basis, with MP2's correction to quadruple zeta. A member may never have been made. The check that follows covers only the members that are marked as within it. On 25 measured binding enthalpies of neutral ligands (mostly CO on transition metals, and amines and ethers on group 13), ωB97M-V is off by a mean of 13 kJ/mol (12%), and misses the marks that were set beforehand."], "members": [{"member": "CoCp(C2H4)(CO)", "note": "It's within the check. ωB97M-V's reaction energy is 74 kJ/mol below CCSD(T)'s 170 (both electronic), so the main value is unsure. CCSD(T) is unsure for CoCp(C2H4)(CO), whose T1 diagnostic is 0.043. Its own record has more doubts. ", "ωB97M-V": 86.5, "PBE0-D3(BJ)": 110.5, "r²SCAN-D4": 177.2, "ωB97M(2)": 291.9, "CCSD(T)": 160.9}, {"member": "RhCp(C2H4)(CO)", "ωB97M-V": 189.0, "PBE0-D3(BJ)": 219.6, "r²SCAN-D4": 239.1, "ωB97M(2)": 215.1, "CCSD(T)": 205.0}, {"member": "IrCp(C2H4)(CO)", "ωB97M-V": 239.3, "PBE0-D3(BJ)": 268.7, "r²SCAN-D4": 281.5, "ωB97M(2)": 257.4, "CCSD(T)": 245.8}], "agreement": {"margin": 4.0, "all methods": {"on_each_member's_sign": {"agree": 3, "disagree": 0}, "on_each_pair's_order": {"agree": 1, "disagree": 2}}, "PBE0-D3(BJ) against ωB97M-V": {"on_each_member's_sign": {"agree": 3, "disagree": 0}, "on_each_pair's_order": {"agree": 3, "disagree": 0}, "mean_difference": 28.0, "mean_absolute_difference_as_percent_of_the_mean_size": 16.3, "mean_absolute_difference_in_changes_between_members_as_percent_of_their_mean_size": 4.3}, "r²SCAN-D4 against ωB97M-V": {"on_each_member's_sign": {"agree": 3, "disagree": 0}, "on_each_pair's_order": {"agree": 3, "disagree": 0}, "mean_difference": 61.0, "mean_absolute_difference_as_percent_of_the_mean_size": 35.5, "mean_absolute_difference_in_changes_between_members_as_percent_of_their_mean_size": 31.7}, "ωB97M(2) against ωB97M-V": {"on_each_member's_sign": {"agree": 3, "disagree": 0}, "on_each_pair's_order": {"agree": 1, "disagree": 2}, "mean_difference": 83.2, "mean_absolute_difference_as_percent_of_the_mean_size": 48.5, "mean_absolute_difference_in_changes_between_members_as_percent_of_their_mean_size": 122.6}, "CCSD(T) against ωB97M-V": {"on_each_member's_sign": {"agree": 3, "disagree": 0}, "on_each_pair's_order": {"agree": 3, "disagree": 0}, "mean_difference": 32.3, "mean_absolute_difference_as_percent_of_the_mean_size": 18.8, "mean_absolute_difference_in_changes_between_members_as_percent_of_their_mean_size": 44.4}}}, {"quantity": "the length of the bond that breaks, in Å", "methods_and_checks": ["Relaxed in PBE0-D3(BJ), in the DFT code. On 33 measured gas-phase bond lengths, PBE0-D3(BJ) is off by a mean of 0.009 Å (0.5%), and passes the marks that were set beforehand."], "members": [{"member": "CoCp(C2H4)(CO)", "PBE0-D3(BJ)": 1.72}, {"member": "RhCp(C2H4)(CO)", "PBE0-D3(BJ)": 1.825}, {"member": "IrCp(C2H4)(CO)", "PBE0-D3(BJ)": 1.817}]}]}